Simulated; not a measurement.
{"title": "Selective deposition: Mo(CO)₆ [hexacarbonylmolybdenum] on a layer of the inhibitor SiMe₂(NMe₂)₂ [bis(dimethylamino)dimethylsilane] on bare TiN(100)", "layer": {"each_molecule_binds_by": "SiMe₂(NMe₂)₂ → SiC₄H₁₂N* + C₂H₆N*", "molecules_in_the_full_cell": 2, "molecules_per_nm2": 1.1, "note": "The layer is taken as given here, whether or not it would form and last at a process's temperature."}, "notation": "A star marks what is bound to the surface, and an inhibitor's group is written as its formula in square brackets.", "series": [{"series": "Selective deposition: Mo(CO)₆ [hexacarbonylmolybdenum] on a layer of SiMe₂(NMe₂)₂ [bis(dimethylamino)dimethylsilane] on each surface", "what_changes": "the surface"}, {"series": "Selective deposition: each precursor on a layer of SiMe₂(NMe₂)₂ [bis(dimethylamino)dimethylsilane] on bare TiN(100)", "what_changes": "the precursor"}, {"series": "Selective deposition: Mo(CO)₆ [hexacarbonylmolybdenum] on a layer of each inhibitor on bare TiN(100)", "what_changes": "the inhibitor"}], "method": {"slab": "The slab was cut from the bulk crystal, with 4 atomic layers. The lowest 2 are held at the bulk's places. Its pattern was then repeated in a wider cell. Learned potentials proposed the layer's packing. For this record DFT relaxed all but the 80 held atoms of the slab's 214 (Ti₈₀Si₂C₁₂H₃₆N₈₄), in a periodic cell of 13.36 by 13.36 Å at 90° (1.78 nm²) that is 27.5 Å high. Those atoms and that height are the full layer's.", "dft": "Plane-wave PAW DFT, with a cutoff of 540 eV (around which the plane waves fade out), a 2×2 mesh of k-points shifted from Γ by 0.5 and 0.5 of a step, Gaussian smearing of 0.2 eV and a dipole correction. Each gas is one molecule in a box, at the same cutoff. Structures were converged on r²SCAN+rVV10's own forces, to 0.05 eV/Å, or at worst 0.1, unless a doubt says otherwise, by our optimiser, in which a learned potential only chooses the next point. Each energy is then a single point with a search for lower electronic states, magnetic ones included. The values in optB88-vdW and rev-vdW-DF2 are such single points on r²SCAN+rVV10's structures, and not those methods' own minima or saddles.", "search": "The structures were proposed by the potential PET-MAD (PET-MAD-S 1.6, learned from r²SCAN without spin), with D3(BJ) added. For binding, the whole precursor was dropped on the layer from up to 26 starts, and the lowest were briefly annealed with the layer. A reaction's own start counts as bound too, unless the potential's way in to it has a hump that would hinder it. A lower start behind such a hump is noted, or listed as a reaction if it binds by over 1.8 eV. Each search's energies count from the lowest, in DFT, of a few forms of the layer alone, among them any lower one that it had itself made. These reactions were searched, unless a note says otherwise: the sort that is fastest on the clean face and up to two others, at the roomiest places that the layer leaves, and the likeliest of a few sorts of attack on the inhibitor. For each, the precursor was lowered into the layer from up to 26 starts, held with its bonds half made, and annealed. The lowest structures were climbed to saddles, or scanned along those bonds. Where the top was low, the precursor was also drawn back out by stages, to look for a higher point on its way in. DFT then converged the best path's top and its products, but didn't follow the path between them. A saddle has a negative curvature in DFT along the reacting bonds, and may have soft unstable motions besides. Where none was reached, the top is a structure that springs held, without the springs' energy, which can lie above or below the true saddle. Where the way in has a top too, the values are for the one whose free energy at 500 K is estimated to be higher, and each rate takes whichever is higher by its own method and temperature. A second learned potential also annealed some of the best structures, and its structure is used where DFT found that clearly lower. A lower pose or path, or another reaction altogether, may exist.", "states": "All of these are r²SCAN+rVV10's, unless a key names another method. An atom's number is its place in the cell, and a bonded neighbour is any atom within about 1.3 times the sum of the covalent radii, which at a saddle can be a mere contact. Energies count from the surface before the step, with any arriving gas far away. The dipole is the whole cell's, and is positive where its positive end is on top. The room above a site is the mean distance to the inhibitors' nearest heavy atom from points 1.5, 3 and 4.5 Å above it, each counted up to 6 Å. Positions are those of the precursor and the atoms that hold it, with the vacuum along +z.", "rates": "Rates are by transition-state theory, from each named method's energies on r²SCAN+rVV10's structures, with a value for each temperature. The spread is the range of the methods' logarithms. rev-vdW-DF2 and optB88-vdW are close kin, so their agreement shows little. Gases are ideal, with their translation, rigid rotation, symmetry number and spin. Estimated vibrations come from a rule of ours, which turns a gas's rigid motions into soft vibrations and is fitted to calculated ones, so their prefactors are only typical ones. On 919 calculated states, most of them outside that fit, it misses the free energy's thermal part by 12% on average (about 13-fold in a rate at 280 °C), and by far more with bulky ligands, so it's shifted to match a like calculated state where there is one. For a bulky precursor that is bonded or reacting on an insulator's layer, that shift instead comes from fits of ours to how tightly its structure is held, made on about 4,000 calculated states. With each face left out in turn, they miss those states' thermal part by 5% on average (about threefold in a rate at 250 °C). They're less sure in the most crowded states, and at a top that is no saddle. On a conductor's layer the same fits are used, and are less sure, since they were made on insulators. They're corrected there by half of their mean miss on the clean face, for that precursor or else for others. Every site is taken to cover 0.2 nm², to match the calculated one, to ignore its neighbours and to trap each molecule that strikes it while it's empty. Desorption follows from that by detailed balance. “At once” marks a constant over kT/h, about 10¹³ s⁻¹, where this theory fails and no spread is given. A reaction's rate is how fast an unreacted site is converted for good, if that were its only reaction. A product can fall back until its by-product leaves, or until a further step uses it up, which is assumed to take a second. Only the time that a site spends unreacted is counted, so a rate can exceed that step's. The rate includes the wait for a molecule, so it can't exceed the collisions, and methods that all reach that limit may still differ on the barrier. Tunnelling, other conformers and a weakly bound molecule's free gliding are left out, so the spread isn't the whole error. These are single steps on an ideal face, and not rates of growth."}, "known_errors": ["This method's transition states missed our check against measurements: r²SCAN+rVV10 put 18 of 19, mostly of small molecules on silicon and metals, lower against the gas than experiments do, and was off by 0.38 eV on average (76% of their mean size, or 3.7 decades in a rate at 250 °C), and rev-vdW-DF2 by 0.30 eV (59%). A second check judged r²SCAN+rVV10's mean errors by pass marks that we fixed beforehand. Its measurements are mostly of small molecules, and its desorptions mostly of weakly bound ones, near 200 K. The 55 free-energy barriers to desorption from metals were 22% off, mostly too high, which passes, but is no better than guessing one value for all (rev-vdW-DF2 was 30% off, mostly too low, and misses). Without Au and Ag r²SCAN+rVV10's error is 32%, which would miss. The 31 on bare oxides and graphite were 18% off, which passes (rev-vdW-DF2 was 29% off, and misses). The 20 prefactors of desorption were 1.5 decades off, mostly too high, which only just passes, but is no better than guessing one value for all. The 16 free-energy barriers to a first reaction on metals were 26% off, mostly too low, which misses (rev-vdW-DF2 was 26% off, mostly too low, and misses). The 14 free-energy barriers to a layer's decomposition on metals were 51% off, mostly too high, which misses, and is no better than guessing one value for all (rev-vdW-DF2 was 50% off, and misses). The worst was four times too high, in a perfect layer that left its fragments no free site, and 3 more layers gave no value. The 10 chances that a precursor reacts at a collision were 4.2 decades off, too high in 8, which misses, and is no better than guessing one value for all (rev-vdW-DF2 was 4.0 decades off, too high in 8, and misses). About half of those references are our estimates from the dose that saturates a face, whereas the calculation is for its best site. The 12 chances that H₂ or CH₄ reacts at a collision with a metal were 1.6 decades off, too high in 12, which passes (rev-vdW-DF2 was 1.0 decades off, too high in 10, and passes). The 43 full layers' densities were 27% off, which misses. On metals the outcome was right for 42 of 43 molecules that react on heating, and 18 of 27 that leave whole, which misses. Another 5 of its slowest cases hadn't ended. No rate was checked for a precursor of Mo, Ru or Hf, on a native oxide, or for any precursor on a layer.", "The layer is one packing in a small periodic cell, on an ideal slab, and a missing molecule repeats in every cell. A real layer has a range of gaps, and boundaries and dirt, and can spread aside to make room. A co-reactant can also change it, as by hydrolysing a silane's remaining ligands. So these numbers don't say whether a real film grows. No barrier in a layer has been checked against a measurement.", "Forty cases on layers were searched again, from another seed and with twice the effort. In r²SCAN+rVV10, 76 bound states moved by 0.06 eV on average (5% of the binding), and three were lower by 0.2 to 0.9 eV. 126 reactions' tops moved by 0.15 eV (13% of their mean distance from the gas's level): 12 were lower by 0.2 to 1.3 eV, and 14 higher by 0.2 to 1.0. So the fastest rate at 250 °C moved over a hundredfold on 17 of 75 faces. Both searches share their potentials and their rules for sites, and can miss the same path.", "Outside the rates, energies are electronic ones, extrapolated to no smearing, with no zero-point, thermal or entropy terms and no spin–orbit coupling. They hold for this slab and coverage, and the slab's size wasn't varied for this case.", "These are calculated steps on ideal slabs, and no forecast of whether or where a film grows, even where the methods agree. A rule that we built on such steps called 22 of 50 published cases of selective deposition rightly (44%), where always saying “no selectivity” gets 25."], "on_the_full_layer": {"the_layer_alone": {"room_above_the_roomiest_site_Å": 3.4, "work_function_eV": 2.37, "dipole_e_Å": 0.16}, "binding": {"value": {"quantity": "adsorption energy of the whole precursor, which is negative where it binds", "eV": {"r²SCAN+rVV10": -0.76, "optB88-vdW": -0.76, "rev-vdW-DF2": -0.43}, "agreement": "The slab's 3 methods with dispersion agree on the sign, and span 0.33 eV, or 43% of r²SCAN+rVV10's value."}, "held_by": "bonding of its O to the face's Ti", "shortest_distances_Å": {"its O to the face's Ti": 2.24}, "height_of_its_Mo_above_the_undisturbed_layer's_highest_heavy_atom_Å": 1.4, "bader_charge_of_the_bound_molecule_e": -0.56}, "reactions": [{"sort": "scission of its Mo–CO bond", "equation": "Mo(CO)₆ → Mo(CO)₅* + CO*"}, {"sort": "an attack at a lone pair of the inhibitor's N", "equation": "[C₂H₆N]* + Mo(CO)₆ → [C₂H₆N]Mo(CO)₅* + CO", "outcome": "DFT converged a saddle. On the way in between the inhibitors, the potential found no hump that lay above both its own top of the reaction and a level 1.1 eV under the gas.", "doubts": ["Some of these results are doubtful; see the notes after them."], "values": [{"quantity": "energy of the saddle, from the layer and the gas apart", "eV": {"r²SCAN+rVV10": 1.35, "optB88-vdW": 1.36, "rev-vdW-DF2": 1.67}, "agreement": "The slab's 3 methods with dispersion agree on the sign, and span 0.32 eV, or 24% of r²SCAN+rVV10's value."}, {"quantity": "barrier, from the bound precursor to the saddle", "eV": {"r²SCAN+rVV10": 2.11, "optB88-vdW": 2.12, "rev-vdW-DF2": 2.1}, "agreement": "The slab's 3 methods with dispersion span 0.02 eV, or 1% of r²SCAN+rVV10's value."}, {"quantity": "reaction energy with all the products on the surface, from the layer and the gas apart", "eV": {"r²SCAN+rVV10": -0.52, "optB88-vdW": -0.51, "rev-vdW-DF2": -0.24}, "agreement": "The slab's 3 methods with dispersion agree on the sign, and span 0.28 eV, or 54% of r²SCAN+rVV10's value."}, {"quantity": "reaction energy with its last product in the gas, from the layer and the gas apart", "eV": {"r²SCAN+rVV10": 0.66, "optB88-vdW": 0.57, "rev-vdW-DF2": 0.79}, "agreement": "The slab's 3 methods with dispersion agree on the sign, and span 0.22 eV, or 33% of r²SCAN+rVV10's value."}], "states": [{"state": "the reaction's top", "energy_eV": 1.35, "lengths_Å": {"Mo215–N180": 3.04, "Mo215–C216": 3.05}, "height_of_its_Mo_above_the_undisturbed_layer's_highest_heavy_atom_Å": 1.7, "bonded_neighbours_Å": {"N180": "C179 1.44, C181 1.44, Ti130 2.19", "Mo215": "C226 1.95, C218 1.98, C220 2.03, C222 2.04, C224 2.05", "C216": "O217 1.19, Ti130 2.50, Ti131 2.52"}, "bader_charges_e": {"N180": -1.11, "Mo215": 1.44, "C216": 0.77}, "work_function_eV": 3.63, "dipole_e_Å": -1.1}, {"state": "the products on the surface", "energy_eV": -0.52, "lengths_Å": {"Mo215–N180": 2.4, "Mo215–C216": 3.31}, "height_of_its_Mo_above_the_undisturbed_layer's_highest_heavy_atom_Å": 1.5, "bonded_neighbours_Å": {"N180": "C179 1.46, C181 1.48, C216 1.60, Mo215 2.40", "Mo215": "C226 1.97, C218 1.98, C220 2.03, C222 2.06, C224 2.07, N180 2.40", "C216": "O217 1.21, N180 1.60, Ti130 2.36"}, "bader_charges_e": {"N180": -1.0, "Mo215": 1.48, "C216": 0.9}, "work_function_eV": 3.06, "dipole_e_Å": -0.54}, {"state": "the surface without what leaves", "energy_eV": 0.66, "lengths_Å": {"Mo215–N180": 2.27}, "height_of_its_Mo_above_the_undisturbed_layer's_highest_heavy_atom_Å": 1.8, "bonded_neighbours_Å": {"N180": "C179 1.43, C181 1.44, Mo215 2.27", "Mo215": "C218 1.96, C226 1.99, C220 2.04, C222 2.04, C224 2.09, N180 2.27"}, "bader_charges_e": {"N180": -1.14, "Mo215": 1.53}, "work_function_eV": 3.54, "dipole_e_Å": -1.01}], "notes_on_the_results": {"doubts": ["Its saddle wasn't followed down to the reactants and the products.", "Bonds that the equation doesn't show have changed in the products on the surface (N180–C216 formed, and Ti130–N180 parted), and its energy includes that.", "Bonds that the equation doesn't show have changed in the surface without what leaves (Ti130–N180 parted), and its energy includes that."]}}], "not_searched": ["The clean face's reaction Mo(CO)₆ → MoC₆O₆*, with new covalent bonds wasn't searched here."], "rates": {"celsius": [150, 250, 350], "gas_pressure_Pa": 10, "log10_collisions_with_a_site_per_second": [4.2, 4.2, 4.1], "the_whole_molecule": {"vibrations": "estimated", "entropy_of_adsorption_J_per_mol_K_at_250_C_and_1_bar": -195, "desorption": {"log10_prefactor_per_second_at_250_C": 18.1, "arrhenius_activation_energy_eV_at_250_C": {"r²SCAN+rVV10": 0.68, "optB88-vdW": 0.68}, "log10_rate_constant_per_second": {"r²SCAN+rVV10": [10.0, 11.6, 12.6], "rev-vdW-DF2": ["at once", "at once", "at once"], "optB88-vdW": [10.0, 11.6, 12.6]}}, "log10_share_of_sites_taken_if_it_did_not_react": {"r²SCAN+rVV10": [-5.8, -7.4, -8.5], "rev-vdW-DF2": [-9.8, -10.6, -11.2], "optB88-vdW": [-5.8, -7.4, -8.5], "spread": [4.0, 3.2, 2.7]}}, "reactions": [{"equation": "Mo(CO)₆ → Mo(CO)₅* + CO*"}, {"equation": "[C₂H₆N]* + Mo(CO)₆ → [C₂H₆N]Mo(CO)₅* + CO, where the inhibitor's group is in square brackets", "vibrations": "estimated", "over_its_transition_state_from_the_bound_molecule": {"log10_prefactor_per_second_at_250_C": 12.2, "log10_rate_constant_per_second": {"r²SCAN+rVV10": [-12.7, -8.0, -4.7], "rev-vdW-DF2": [-12.6, -7.9, -4.6], "optB88-vdW": [-12.8, -8.0, -4.8], "spread": [0.2, 0.1, 0.2]}}, "log10_rate_per_site_per_second_if_it_were_the_only_reaction": {"r²SCAN+rVV10": [-18.6, -15.4, -13.2], "rev-vdW-DF2": [-22.4, -18.5, -15.8], "optB88-vdW": [-18.6, -15.5, -13.3], "spread": [3.8, 3.1, 2.6]}}]}}, "on_the_layer_with_one_molecule_missing": {"the_layer_alone": {"room_above_the_roomiest_site_Å": 6.0, "work_function_eV": 2.55, "dipole_e_Å": -0.01}, "binding": {"doubts": ["Some of these results are doubtful; see the notes after them."], "value": {"quantity": "adsorption energy of the whole precursor, which is negative where it binds", "eV": {"r²SCAN+rVV10": -1.81, "optB88-vdW": -1.55, "rev-vdW-DF2": -1.25}, "agreement": "The slab's 3 methods with dispersion agree on the sign, and span 0.56 eV, or 31% of r²SCAN+rVV10's value."}, "held_by": "bonding of its C to the face's Ti and bonding of its O to the face's Ti", "shortest_distances_Å": {"its O to the face's Ti": 2.12, "its C to the face's Ti": 2.11}, "height_of_its_Mo_above_the_undisturbed_layer's_highest_heavy_atom_Å": 0.6, "bader_charge_of_the_bound_molecule_e": -1.41, "notes": ["optB88-vdW's values are less sure, since the program warned of the bound precursor (density in vacuum).", "rev-vdW-DF2's values are less sure, since the program warned of the bound precursor (density in vacuum)."], "notes_on_the_results": {"doubts": ["The program warned of the electronic state or energy of the bound precursor (density in vacuum)."]}}, "reactions": [{"sort": "scission of its Mo–CO bond", "equation": "Mo(CO)₆ → Mo(CO)₅* + CO*"}], "not_searched": ["No further reaction was searched, since in the learned potential the precursor reacts freely with the face itself."], "rates": {"celsius": [150, 250, 350], "gas_pressure_Pa": 10, "log10_collisions_with_a_site_per_second": [4.2, 4.2, 4.1], "the_whole_molecule": {"vibrations": "estimated", "entropy_of_adsorption_J_per_mol_K_at_250_C_and_1_bar": -206, "desorption": {"log10_prefactor_per_second_at_250_C": 18.7, "arrhenius_activation_energy_eV_at_250_C": {"r²SCAN+rVV10": 1.72, "rev-vdW-DF2": 1.16, "optB88-vdW": 1.46}, "log10_rate_constant_per_second": {"r²SCAN+rVV10": [-1.8, 2.1, 4.8], "rev-vdW-DF2": [4.8, 7.5, 9.3], "optB88-vdW": [1.3, 4.6, 6.9], "spread": [6.6, 5.4, 4.5]}}, "log10_share_of_sites_taken_if_it_did_not_react": {"r²SCAN+rVV10": [0.0, 0.0, -0.8], "rev-vdW-DF2": [-0.7, -3.3, -5.1], "optB88-vdW": [0.0, -0.6, -2.8], "spread": [0.7, 3.3, 4.3]}}, "reactions": [{"equation": "Mo(CO)₆ → Mo(CO)₅* + CO*"}]}}, "run_times": ["annealing of the layer with the learned potential PET-MAD and D3(BJ), 2 runs (187 to 214 atoms): 506 to 671 s each on 16 vCPUs (AMD EPYC).", "search for the precursor's poses on the layer with the learned potential PET-MAD and D3(BJ), 2 runs (200 to 227 atoms): 793 to 1,247 s each on 16 vCPUs (AMD EPYC).", "search for the precursor's reaction in the layer with the learned potential PET-MAD and D3(BJ), 3 runs (200 to 227 atoms): 2,478 to 4,129 s each on 16 vCPUs (AMD EPYC).", "r²SCAN+rVV10 relaxation of a molecule in the DFT code, with the learned potential PET-MAD choosing the steps, 2 runs (2 to 13 atoms): 14 to 85 s each on 8 vCPUs (AMD EPYC).", "r²SCAN+rVV10 single point of a molecule in the DFT code, with a search for lower electronic states, 2 runs (2 to 13 atoms): 18 to 46 s each on 8 vCPUs (AMD EPYC).", "r²SCAN+rVV10 relaxation, with the learned potential PET-MAD choosing the steps, 12 runs (187 to 227 atoms): 135 to 2,594 s each on 16 vCPUs (AMD EPYC, Intel Xeon).", "anneals by molecular dynamics, and relaxations with a learned potential, and not DFT, 7 runs (200 to 227 atoms): 94 to 208 s each on one shared H100.", "a run of the DFT code that needed more memory, 3 runs (227 atoms): 1,120 to 1,622 s each on 16 vCPUs (AMD EPYC, Intel Xeon).", "r²SCAN+rVV10 single point, with a search for lower electronic states, 3 runs (227 atoms): 819 to 1,501 s each on 32 vCPUs (AMD EPYC, Intel Xeon).", "r²SCAN+rVV10 single point, with a search for lower electronic states, 8 runs (187 to 227 atoms): 1,059 to 3,471 s each on 16 vCPUs (AMD EPYC, Intel Xeon).", "r²SCAN+rVV10 search for a saddle in the DFT code, with the learned potential PET-MAD choosing the steps, 5 runs (200 to 227 atoms): 1,580 to 7,859 s each on 16 vCPUs (AMD EPYC, Intel Xeon).", "rev-vdW-DF2 single point, with a search for lower electronic states, 11 runs (187 to 227 atoms): 373 to 2,543 s each on 16 vCPUs (AMD EPYC, Intel Xeon).", "optB88-vdW single point, with a search for lower electronic states, 11 runs (187 to 227 atoms): 511 to 2,741 s each on 16 vCPUs (AMD EPYC, Intel Xeon).", "rev-vdW-DF2 single point of a molecule in the DFT code, with a search for lower electronic states, 2 runs (2 to 13 atoms): 12 to 25 s each on 8 vCPUs (AMD EPYC).", "optB88-vdW single point of a molecule in the DFT code, with a search for lower electronic states, 2 runs (2 to 13 atoms): 10 to 25 s each on 8 vCPUs (AMD EPYC)."]}